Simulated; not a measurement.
{"step": "MoO2Br2* → MoO2Br* + Br*", "face": "Mo(321)", "about": "Part of a network of reactions for the thermal atomic layer deposition of Mo on itself. The slab was cut from the crystal at rev-vdW-DF2's lattice (a = 3.149 Å), and is 8.2 Å thick, with its lowest 45% of atoms held. It has narrow (110) terraces, between close-packed steps. In rev-vdW-DF2's tests of this slab with Cl, CO and an adatom, a finer k-mesh than the energies' moved an energy of adsorption by up to 0.02 eV (0.9%), a wider cell (where the site was the same) by 0.010 eV (0.5%), and more held layers by 0.007 eV (0.4%), where the percentages are of those energies' mean size.", "method": "Plane-wave PAW DFT in our DFT code. rev-vdW-DF2 made the structures and vibrations, from starts that learned potentials proposed, and r²SCAN+rVV10, optB88-vdW and RPBE are single points on those structures. optB88-vdW is close kin to rev-vdW-DF2, so their agreement shows little, and RPBE has no dispersion, so it binds large fragments too weakly. A star marks what is adsorbed. Each fragment is alone in its cell on a clean face, where a film that grows is crowded and rough. Energies are electronic, with no zero-point energy unless they say so. The slab is Mo66, with its lowest 30 atoms held, in a cell of 1.11 nm² by 22.5 Å, with a dipole correction. Its k-mesh is 2×2 shifted for structures and 3×3 for energies, which are extrapolated from a Gaussian smearing of 0.2 eV. Each energy had a search for lower electronic states. rev-vdW-DF2's also tested for a magnet, and the other methods have spin only where it found one. Wavenumbers are with the slab held still, so by the reduced mass the stretch of a bond to one of its atoms is too low, by up to about half where that atom is much the lighter. Reactants and products are each at their lowest found, and apart, from runs that aren't among those timed here. For a metal complex that any cycle doses, a whole silane, H2, O2, O3 and N2O, that is only among the forms in which it lands from the gas. Free molecules and solids were relaxed in rev-vdW-DF2 too, in cells and meshes of their own, and each method has one cutoff for them and the slab. Atoms count as bonded within 1.22 times the sum of their covalent radii plus 0.1 Å, and hollows of different stacking aren't told apart.", "search": "The learned potential PET-MAD began 18 scans and 40 guesses with the bonds half made, and refined the lowest, which it also tried at 24 other places. Another learned potential climbed from 32 copies of the lowest tops. DFT tried 2 of the lowest paths, and a lower one may exist. Moves between sites and conformers are taken to be faster than the step. One calculator jumped between all these structures, which is the likely cause of any warning on its trajectory's energy.", "known_errors": ["Against 15 barriers of small molecules on Ru, Rh, Ir and NiAl, derived from measurements (three are those of functionals that match molecular beams, one of them RPBE), the mean absolute error was 0.41 eV (46% of the mean size) in rev-vdW-DF2, 0.50 (55%) in r²SCAN+rVV10, 0.35 (39%) in optB88-vdW and 0.16 (18%) in RPBE. On average rev-vdW-DF2 put the 7 from the gas 0.56 eV (77%) too low, the 5 splittings on the surface 0.29 eV (31%) too low and the 3 recombinations 0.28 eV (22%) too high. In rev-vdW-DF2, 29 differences between them of over 0.2 eV (0.87 on average) were 58% off, and 86% had the right sign. So rev-vdW-DF2 missed our pass mark (0.2 eV and 25%, with differences under 50% off and 85% right in sign). RPBE met it. Trends between faces are barely tested. No measured case had a halogen, a precursor or a large ligand, or was on Mo or a silicide.", "In all 26 whole reactions that were checked against tabulated enthalpies (of metal halides, carbonyls and RuO₄), all four methods put the way from the gaseous precursor to the film too far uphill, by a mean 1.6 to 1.9 eV a molecule (47% to 57% of the mean size). Their spread doesn't show this error, and how it's shared among the steps is unknown.", "A random 162 steps were searched again on PET-MAD alone, about three times as hard and from another seed. In rev-vdW-DF2 its top was over 0.1 eV lower (about 14% of a typical barrier) in 24, and that much higher in 11. Only 10 of the lower ones were converged saddles that lead to the products, and those were at most 0.5 eV lower.", "As a test of the program alone, VASP made r²SCAN+rVV10 single points on the same structures for 1099 steps of smaller fragments without spin. Its barriers differed from our DFT code's by a mean 0.004 eV (0.6% of their mean size), and by at most 0.03."], "outcome": "On the lowest proposed path DFT couldn't converge this step's saddle, so the barrier is only an estimate, which may be too high or too low. The top is no stationary point: DFT relaxed it with its reacting coordinates held where PET-MAD's path was highest, and with springs on any other bond within the adsorbate that was about to part. ", "reaction_energy_eV": {"rev-vdW-DF2": -0.6, "r²SCAN+rVV10": -0.59, "optB88-vdW": -0.62, "RPBE": -0.68, "range": "0.09 eV, 14% of their mean size (0.03 eV without RPBE)", "signs": "agree"}, "in_rev-vdW-DF2": {"apart": {"MoO2Br2*": "Mo to 6 Mo; Br to 3 Mo; Br to 1 Mo; O to 2 Mo (×2)", "MoO2Br*": "Mo to 6 Mo; Br to 1 Mo; O to 3 Mo; O to 2 Mo", "Br*": "Br to 2 Mo"}, "at_the_top": {"bonds_to_the_slab_Å": {"Mo1–Mo(s)": [2.44, 2.54, 2.68, 3.01, 3.34, 3.42], "Br2–Mo(s)": [2.69, 2.71], "Br3–Mo(s)": [2.62, 2.69], "O4–Mo(s)": [1.97, 2.18], "O5–Mo(s)": [2.08, 2.1, 2.28]}, "own_bonds_Å": {"Mo1–Br3": 3.01, "Mo1–O4": 2.03, "Mo1–O5": 2.06}, "bader_charge_e": -2.41, "bader_charges_e": {"Mo1": 0.82, "Br2": -0.53, "Br3": -0.48, "O4": -1.08, "O5": -1.13}, "work_function_eV": {"clean": 4.45, "with_it": 4.61}, "d_band_centre_of_the_bonded_atoms_when_clean_eV": -0.19, "largest_move_of_a_slab_atom_Å": 0.23, "wavenumbers_cm-1": "40i 40 71 92 114 144 147 160 188 232 255 415 447 483 494", "structure_Å": "Mo1 0.00 0.00 0.76; Br2 3.09 0.66 1.92; Br3 -2.58 0.02 2.31; O4 -0.23 -1.91 1.43; O5 -0.55 1.95 0.39; Mo(s) 0.18 -0.68 -1.58; Mo(s) -1.84 1.17 -1.31; Mo(s) 1.21 1.83 -0.77; Mo(s) 3.11 -0.11 -0.66; Mo(s) 0.24 -3.26 0.07; Mo(s) -1.97 -1.50 0.17; Mo(s) 4.06 2.33 0.03; Mo(s) -3.93 0.42 0.10; Mo(s) -0.82 3.74 -0.65"}}, "doubts": ["Some of these results are doubtful; see the notes after them."], "notes_on_the_results": {"doubts": ["On PET-MAD the molecule broke as it landed in 83 of 112 tries, so it probably also has a faster way to split than this one."]}, "run_times": ["a search for a fragment's poses with the learned potential PET-MAD (71 atoms): 907 s on 16 vCPUs (Intel Xeon).", "a search for a step's saddles with the learned potential PET-MAD (71 atoms): 299 s on 16 vCPUs (AMD EPYC).", "rev-vdW-DF2 search for a saddle and its ends in our DFT code, with the learned potential PET-MAD choosing the steps (71 atoms): 2,155 s on 16 vCPUs (Intel Xeon).", "rev-vdW-DF2 relaxation of a slab in our DFT code (66 atoms): 29 s on 16 vCPUs (AMD EPYC).", "rev-vdW-DF2 single point on a slab in our DFT code, with a search for lower electronic states, 3 runs (66 to 71 atoms): 15 to 316 s each on 16 vCPUs (AMD EPYC).", "r²SCAN+rVV10 single point on a slab in our DFT code, with a search for lower electronic states, 2 runs (66 to 71 atoms): 109 to 113 s each on 16 vCPUs (AMD EPYC).", "optB88-vdW single point on a slab in our DFT code, with a search for lower electronic states, 2 runs (66 to 71 atoms): 31 to 57 s each on 16 vCPUs (AMD EPYC).", "RPBE single point on a slab in our DFT code, with a search for lower electronic states, 2 runs (66 to 71 atoms): 29 to 98 s each on 16 vCPUs (AMD EPYC, Intel Xeon).", "searches for saddles and their ends with a learned potential, and not DFT (71 atoms): 28 s on one shared H100.", "rev-vdW-DF2 force constants of an adsorbate by finite differences in our DFT code (71 atoms): 420 s on 16 vCPUs (AMD EPYC)."]}